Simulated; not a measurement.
{"formula": "C4H8N4", "space_group": "P2_1/c", "property": "electric field gradients and quadrupole couplings", "method": {"name": "r²SCAN+rVV10", "program": "dft", "known_error": "In our tests on 74 crystals, 83 quadrupole couplings of various elements lay typically 10% from the measured ones, and within 25% four times in five, though small ones can be far off."}, "notes": ["The gradients are for atoms at rest. Vzz is the tensor's principal value of largest size. A coupling is the size of eQVzz/h, for the isotope's tabulated quadrupole moment Q (Stone, IAEA, INDC(NDS)-0833, 2021). A site's number counts its element's sites in the structure's order.", "Our tests had no ²H, and no ¹⁴N in a molecule. Where water or a CH₃, NH₃ or NH₄ group turns, a measured coupling is an average, and can be far smaller.", "The remaining notes are on the crystal's structure and ground state.", "In a crystal of molecules, the gap in r²SCAN+rVV10 was typically 35 to 45% narrower than by G₀W₀ in our tests."], "caution": "Some of these results are doubtful; see the notes after them.", "values": {"sites": {"C1": {"Vzz_1e21_V_per_m2": -2.2, "asymmetry": 0.14}, "C2": {"Vzz_1e21_V_per_m2": -2.27, "asymmetry": 0.19}, "C3": {"Vzz_1e21_V_per_m2": 1.23, "asymmetry": 0.51}, "C4": {"Vzz_1e21_V_per_m2": 1.19, "asymmetry": 0.29}, "H1": {"Vzz_1e21_V_per_m2": 2.8, "asymmetry": 0.03, "isotope": "2H", "quadrupole_coupling_size_MHz": 0.194, "highest_NQR_line_MHz": 0.147}, "H2": {"Vzz_1e21_V_per_m2": 2.85, "asymmetry": 0.04, "isotope": "2H", "quadrupole_coupling_size_MHz": 0.197, "highest_NQR_line_MHz": 0.15}, "H3": {"Vzz_1e21_V_per_m2": 2.75, "asymmetry": 0.04, "isotope": "2H", "quadrupole_coupling_size_MHz": 0.19, "highest_NQR_line_MHz": 0.145}, "H4": {"Vzz_1e21_V_per_m2": 2.96, "asymmetry": 0.19, "isotope": "2H", "quadrupole_coupling_size_MHz": 0.204, "highest_NQR_line_MHz": 0.163}, "H5": {"Vzz_1e21_V_per_m2": 2.76, "asymmetry": 0.03, "isotope": "2H", "quadrupole_coupling_size_MHz": 0.191, "highest_NQR_line_MHz": 0.145}, "H6": {"Vzz_1e21_V_per_m2": 3.02, "asymmetry": 0.21, "isotope": "2H", "quadrupole_coupling_size_MHz": 0.208, "highest_NQR_line_MHz": 0.167}, "H7": {"Vzz_1e21_V_per_m2": 2.76, "asymmetry": 0.05, "isotope": "2H", "quadrupole_coupling_size_MHz": 0.19, "highest_NQR_line_MHz": 0.145}, "H8": {"Vzz_1e21_V_per_m2": 2.7, "asymmetry": 0.03, "isotope": "2H", "quadrupole_coupling_size_MHz": 0.186, "highest_NQR_line_MHz": 0.141}, "N1": {"Vzz_1e21_V_per_m2": -7.18, "asymmetry": 0.64, "Vzz_axis": "at 88° to its shortest bond (to C)", "isotope": "14N", "quadrupole_coupling_size_MHz": 3.55, "highest_NQR_line_MHz": 3.23}, "N2": {"Vzz_1e21_V_per_m2": -7.86, "asymmetry": 0.72, "Vzz_axis": "at 40° to its shortest bond (to C)", "isotope": "14N", "quadrupole_coupling_size_MHz": 3.89, "highest_NQR_line_MHz": 3.61}, "N3": {"Vzz_1e21_V_per_m2": -11.9, "asymmetry": 0.97, "Vzz_axis": "at 63° to the line to its nearest atom, an H", "isotope": "14N", "quadrupole_coupling_size_MHz": 5.87, "highest_NQR_line_MHz": 5.82}, "N4": {"Vzz_1e21_V_per_m2": -7.94, "asymmetry": 0.73, "Vzz_axis": "at 40° to its shortest bond (to C)", "isotope": "14N", "quadrupole_coupling_size_MHz": 3.93, "highest_NQR_line_MHz": 3.66}}}, "structure": {"cell": {"a": 5.713, "b": 7.527, "c": 12.402, "beta": 94.49}, "sites": [["C", "4e", 0.0365, 0.0884, 0.2237], ["C", "4e", 0.1555, 0.6524, 0.4308], ["C", "4e", 0.2115, 0.7236, 0.5407], ["C", "4e", 0.2331, 0.0718, 0.3077], ["H", "4e", 0.0665, 0.6999, 0.5911], ["H", "4e", 0.1689, 0.0203, 0.3819], ["H", "4e", 0.2401, 0.6327, 0.0395], ["H", "4e", 0.2727, 0.1316, 0.6504], ["H", "4e", 0.3147, 0.2007, 0.3253], ["H", "4e", 0.3891, 0.1867, 0.0991], ["H", "4e", 0.3682, -0.017, 0.2804], ["H", "4e", 0.3704, 0.6592, 0.576], ["N", "4e", 0.0555, 0.1721, 0.127], ["N", "4e", 0.1758, 0.5225, 0.2746], ["N", "4e", 0.2458, 0.2307, 0.5937], ["N", "4e", 0.2973, 0.5622, 0.3727]], "relaxed_in": "r²SCAN+rVV10", "starting_structure": "a measured one from the Crystallography Open Database"}, "ground_state": {"method": "r²SCAN+rVV10", "program": "dft", "energy_above_hull_meV_per_atom": 200, "magnetic_order": "none"}, "notes_on_the_results": {"notes": ["By Löwdin's projections, N2's p orbital along the axis of Vzz holds 1.52 electrons, and the two across it 1.14 each on average; N3's p orbital along the axis of Vzz holds 1.79 electrons, and the two across it 1.17 each on average; N4's p orbital along the axis of Vzz holds 1.52 electrons, and the two across it 1.14 each on average. These counts move charge from anions to cations, so they compare only between sites with like neighbours, and to about 0.03 electron. In our tests such counts followed large changes of a gradient, but not always those of about 10%.", "Where the asymmetry is near 1, Vzz's sign and axis say little.", "The remaining notes are on the crystal's structure and ground state.", "Its volume ends 8% smaller than in the measured structure from which it began. The calculation leaves out thermal and zero-point expansion."]}, "run_times": {"this_property": ["r²SCAN+rVV10 single point with electric field gradients (64 atoms, 72 k-points): 8 s on 16 vCPUs (AMD EPYC).", "r²SCAN+rVV10 single point (64 atoms, 72 k-points): 38 s on 16 vCPUs (Intel Xeon).", "Together these used 12 vCPU-minutes."]}}